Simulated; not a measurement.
{"formula": "Rb2LaYS4", "space_group": "P2/m", "property": "refractive index and optical absorption", "method": {"name": "r²SCAN+rVV10 by independent particles, moved to HSE06's gap, without excitons, local fields, phonons or spin–orbit coupling", "program": "dft", "known_error": "In our tests on 54 crystals with direct gaps over 1.2 eV, it missed the refractive index measured below the gap by 3% on average, while Abbe numbers were about a quarter too high, and absorption near the edge was often only half the measured."}, "notes": ["r²SCAN+rVV10 misplaces the f levels of La, so the transitions from or to them are unreliable.", "The onsets share the error of HSE06's gap. In our tests on 150 semiconductors to which it gave 1 to 4 eV, HSE06 missed the measured gap by 0.3 eV on average, and was up to about 1 eV too narrow in ionic ones.", "The remaining notes are on the crystal's structure and ground state.", "The gap in r²SCAN+rVV10 is typically 20 to 30% too narrow, by our tests."], "structure": {"cell": {"a": 7.231, "b": 4.17, "c": 7.98, "beta": 107.51}, "sites": [["Rb", "1a", 0, 0, 0], ["Rb", "1e", 0.5, 0.5, 0], ["La", "1f", 0, 0.5, 0.5], ["Y", "1g", 0.5, 0, 0.5], ["S", "2m", 0.2449, 0, 0.6993], ["S", "2n", 0.2788, 0.5, 0.3047]], "relaxed_in": "r²SCAN+rVV10", "starting_structure": "a calculated one from the Alexandria database"}, "values": {"refractive_index_at_long_wavelengths": 2.13, "electronic_permittivity": 4.54, "refractive_index_at_589_nm": 2.23, "refractive_index_at_589_nm_by_polarisation": {"perpendicular to the ab plane": 2.15, "along b": 2.27, "along a": 2.27}, "birefringence_at_long_wavelengths": 0.095, "birefringence_at_589_nm": 0.119, "abbe_number": 15, "onset_of_direct_absorption_at_1_per_μm_eV": 3.6, "onset_above_band_gap_eV": 0.29, "onset_of_direct_absorption_at_10_per_μm_eV": 3.86, "direct_absorption_at_589_nm_per_μm": 0, "efficiency_of_an_ideal_solar_cell_0.5_μm_thick_by_direct_absorption_percent": 0.9}, "ground_state": {"method": "r²SCAN+rVV10", "program": "dft", "energy_above_hull_meV_per_atom": 11, "magnetic_order": "none"}, "notes_on_the_results": {"notes": ["Every transition is moved up by 0.58 eV, which makes the least direct gap 3.32 eV, as in HSE06. That is also its band gap, to within 0.02 eV.", "The transition across r²SCAN+rVV10's least direct gap, at Γ, is weak: its Kane energy 2|p|²/m is 0.01 eV, as a mean over polarisations. That is summed over the 2 transitions within about 0.03 eV of the lowest. The first transition at that point whose mean Kane energy is 1 eV or more lies 0.50 eV higher.", "Some polarisation reaches 1 per μm at 3.55 eV, and at 3.66 eV all of them do, a spread of 0.11 eV. The first polarisation lies along b and the last at 6° from c, 90° apart.", "Up to 10 eV, the mean ε₂, smoothed by 0.1 eV, has peaks of 5.0 at 4.5 eV, 4.8 at 5.2 eV and 6.9 at 7.3 eV."]}, "run_times": {"this_property": ["HSE06 single point with band energies (8 atoms, 48 k-points, bands at 6 k-points): 23 s on 16 vCPUs (Intel Xeon).", "r²SCAN+rVV10 single point with independent-particle optics (8 atoms, 72 k-points, 36-point k-mesh for the optics, 91 bands, k·p interpolation between the k-points): 35 s on 4 vCPUs (Intel Xeon).", "r²SCAN+rVV10 single point with independent-particle optics (8 atoms, 72 k-points, 1 k-point for the optics, 35 empty bands): 43 s on 4 vCPUs (Intel Xeon).", "Together these used 11 vCPU-minutes."]}}